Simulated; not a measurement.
{"material": "BaZr₀.₇₅Sn₀.₂₅O₃/LaInO₃ on BaZr₀.₇₅Sn₀.₂₅O₃(001)", "family": "junctions of perovskite oxides", "design": {"substrate": "BaZr0.75Sn0.25O3", "face": "001", "first": "BaZr0.75Sn0.25O3", "second": "LaInO3"}, "junction": "BaZr₀.₇₅Sn₀.₂₅O₃/LaInO₃ on BaZr₀.₇₅Sn₀.₂₅O₃(001)", "structure": "perovskite", "substrate": "BaZr₀.₇₅Sn₀.₂₅O₃", "face": "(001)", "method": {"program": "dft", "version": "0.2.0 for most permittivities and relaxations of superlattices", "settings": "PAW at 520 eV. Each layer is relaxed in r²SCAN as a strained bulk crystal. Its band edges are those of a dielectric-dependent hybrid, which is PBE0 with its share of exact exchange set once to the inverse of the layer's electronic permittivity in r²SCAN. r²SCAN adds the shifts from a finer k-mesh and from spin–orbit coupling. The potentials at the atoms of an r²SCAN superlattice line up the two layers, whose middles are held while the interfaces relax, and the barriers are the mean of its two interfaces'."}, "check_against_measurements": {"summary": "The barrier for holes was compared with five measured junctions (Schafranek et al., 2011; Treske et al., 2015; Baniecki et al., 2017; Kim et al., 2019; Hoffmann et al., 2026), which are too few for a verdict. Two of the five are photoemission values that their authors think 0.3 and 0.4 eV too small, and two more junctions were left out since laboratories disagree. Its mean error was 0.58 eV in a value, more than the measured values' mean size of 0.34 eV, and 0.43 eV in a change between two junctions, which beats predicting no change (0.73 eV) only through one of the five. Two barriers calculated as 1.1 eV were measured as 0.16 and 0.30 eV, and one calculated as −0.54 eV as 0.15 eV. HSE06, which hadn't been chosen beforehand, did better on the same five, with 0.37 eV in a value and 0.16 eV in a change. The barrier for electrons did worse than predicting no change, with a mean error of 1.2 eV on six junctions, whose values were derived from valence offsets and gaps, or from tunnelling fits that their authors call underestimates (Kim et al., 2017 and 2019; Cho et al., 2021). Alloys and the gaps are unchecked.", "properties": {"barrier for holes": {"bar": "missed, with too few cases, an error in a change of 0.43 eV, against a bar of 0.35 and 0.73 for predicting no change, and an error in a value of 0.58 eV, against a bar of 0.17", "least_change_taken_as_resolved": "0.75 eV"}}, "failed": {"barrier for electrons": "an error in a change of 0.83 eV, against a bar of 0.13 and 0.27 for predicting no change"}}, "warnings": "An alloy is one small ordered cell, the interfaces are undoped, and the atoms don't vibrate. Whether a layer could be grown, or would relax its strain, separate or take another structure, is untested. Each bulk layer keeps a centre of inversion, so a ferroelectric is calculated unpolarised. The superlattice's free planes can polarise. In five junctions with a titanate, barring their moves in the plane changed the r²SCAN line-up by up to 0.05 eV. Relaxed in the DFT code's r²SCAN, eleven alloys' lattice constants lay from 0.1% below to 0.8% above the interpolated ones, so an alloy's strains can be out by that much. Two B cations in equal amounts are in rock-salt order, whose gap may be far from a random alloy's. The layers share an AO plane at one interface and a BO₂ plane at the other, and the barriers are the mean of the two. Those planes leave no charge even where the cations' valences differ, so any electron gas is left out.", "definitions": "The barrier for electrons is the second layer's conduction edge less the first's, and that for holes is the first's valence edge less the second's. Of the four methods, the last is the result, and the only one that the check against measurements speaks of. The substrate only sets the lattice in the plane. Strain is positive under tension, against a lattice that in an alloy is interpolated linearly between calculated ones.", "barriers_from_the_first_layer_into_the_second_eV": {"r²SCAN": {"electrons": -0.269, "holes": -0.232}, "HSE06": {"electrons": -0.354, "holes": -0.327}, "dielectric-dependent hybrid": {"electrons": -0.4, "holes": -0.359}, "that hybrid with spin–orbit coupling": {"electrons": -0.394, "holes": -0.361}}, "calculated_alignment": "straddling (type I)", "layers": [{"material": "BaZr₀.₇₅Sn₀.₂₅O₃", "is_an_ordered_model_of_an_alloy": true, "strains_along_the_cell_vectors_in_the_plane_percent": [0.0, 0.0], "principal_strains_in_the_plane_percent": [0.0, 0.0], "strain_along_the_growth_percent": -0.03, "mean_bonds_A": {"Zr–O": 2.098, "Sn–O": 2.079}, "mean_B_O_B_angles_degrees": {"in the plane": 179.9, "across the plane": 180.0}, "electronic_permittivity_r2scan": 4.38, "share_of_exact_exchange": 0.228, "orbitals_of_the_edges_r2scan": {"valence": {"O 2p": 1.0}, "conduction": {"Zr 4d": 0.997}}, "gap_eV": {"r²SCAN": 3.907, "HSE06": 4.887, "dielectric-dependent hybrid": 5.438, "that hybrid with spin–orbit coupling": 5.434}, "structure_before_relaxing_A": {"symbols": ["O", "O", "O", "O", "O", "O", "O", "O", "O", "O", "O", "O", "Zr", "Zr", "Zr", "Sn", "Ba", "Ba", "Ba", "Ba"], "cell": [[5.921, 0.0, 0.0], [0.0, 5.921, 0.0], [0.0, 0.0, 8.373]], "positions": [[1.332225, 1.628275, -0.209339], [4.292725, 1.332225, 0.209339], [1.628275, 4.588775, -0.209339], [4.588775, 4.292725, 0.209339], [0.29603, 0.0, 2.09325], [2.66447, 2.9605, 2.09325], [1.332225, 1.628275, 4.395839], [4.292725, 1.332225, 3.977161], [1.628275, 4.588775, 4.395839], [4.588775, 4.292725, 3.977161], [-0.29603, 0.0, 6.27975], [3.25653, 2.9605, 6.27975], [0.0, 0.0, 0.0], [2.9605, 2.9605, 0.0], [0.0, 0.0, 4.1865], [2.9605, 2.9605, 4.1865], [2.9605, 0.0, 2.09325], [0.0, 2.9605, 2.09325], [2.9605, 0.0, 6.27975], [0.0, 2.9605, 6.27975]]}, "structure_after_relaxing_A": {"symbols": ["O", "O", "O", "O", "O", "O", "O", "O", "O", "O", "O", "O", "Zr", "Zr", "Zr", "Sn", "Ba", "Ba", "Ba", "Ba"], "cell": [[5.921, 0.0, 0.0], [0.0, 5.921, 0.0], [0.000118, 0.0004, 8.370166]], "positions": [[1.478322, 1.484055, 8.370965], [4.437339, 1.47819, -0.000598], [1.483779, 4.44321, 8.370764], [4.442795, 4.437344, -0.000799], [-0.000263, 0.000588, 2.097313], [2.960697, 2.960925, 2.109063], [1.489731, 1.488256, 4.184298], [4.432996, 1.489864, 4.185621], [1.488121, 4.431536, 4.184545], [4.431386, 4.433144, 4.185868], [5.921381, -0.000188, 6.272853], [2.960421, 2.960475, 6.261103], [0.0, -0.0, 0.0], [2.9605, 2.9605, 0.0], [5.9e-05, 0.0002, 4.185083], [2.960559, 2.9607, 4.185083], [2.960913, 0.000295, 2.103868], [-0.000349, 2.961078, 2.103882], [2.960204, 0.000104, 6.266298], [0.000466, 2.960321, 6.266284]]}}, {"material": "LaInO₃", "is_an_ordered_model_of_an_alloy": false, "strains_along_the_cell_vectors_in_the_plane_percent": [1.4, 1.4], "principal_strains_in_the_plane_percent": [1.4, 1.4], "strain_along_the_growth_percent": -1.42, "mean_bonds_A": {"In–O": 2.181}, "mean_B_O_B_angles_degrees": {"in the plane": 145.7, "across the plane": 140.5}, "electronic_permittivity_r2scan": 4.51, "share_of_exact_exchange": 0.222, "orbitals_of_the_edges_r2scan": {"valence": {"O 2p": 0.943, "In 4d": 0.047, "La 4f": 0.008}, "conduction": {"O 2s": 0.24, "O 2p": 0.168, "In 5s": 0.342, "La 5s": 0.02, "La 6s": 0.22, "La 4f": 0.006}}, "gap_eV": {"r²SCAN": 3.405, "HSE06": 4.207, "dielectric-dependent hybrid": 4.679, "that hybrid with spin–orbit coupling": 4.679}, "structure_before_relaxing_A": {"symbols": ["O", "O", "O", "O", "O", "O", "O", "O", "O", "O", "O", "O", "In", "In", "In", "In", "La", "La", "La", "La"], "cell": [[5.921, 0.0, 0.0], [0.0, 5.921, 0.0], [0.0, 0.0, 8.188198]], "positions": [[1.332225, 1.628275, -0.20472], [4.292725, 1.332225, 0.20472], [1.628275, 4.588775, -0.20472], [4.588775, 4.292725, 0.20472], [0.296029, 0.0, 2.047049], [2.664471, 2.9605, 2.047049], [1.332225, 1.628275, 4.298819], [4.292725, 1.332225, 3.889379], [1.628275, 4.588775, 4.298819], [4.588775, 4.292725, 3.889379], [-0.296029, 0.0, 6.141148], [3.256529, 2.9605, 6.141148], [0.0, 0.0, 0.0], [2.9605, 2.9605, 0.0], [0.0, 0.0, 4.094099], [2.9605, 2.9605, 4.094099], [2.9605, 0.0, 2.047049], [0.0, 2.9605, 2.047049], [2.9605, 0.0, 6.141148], [0.0, 2.9605, 6.141148]]}, "structure_after_relaxing_A": {"symbols": ["O", "O", "O", "O", "O", "O", "O", "O", "O", "O", "O", "O", "In", "In", "In", "In", "La", "La", "La", "La"], "cell": [[5.921, 0.0, 0.0], [0.0, 5.921, 0.0], [0.0, 0.0, 8.139675]], "positions": [[1.172307, 1.789391, 7.662341], [4.132807, 1.171109, 0.477335], [1.788193, 4.749891, 7.662341], [4.748693, 4.131609, 0.477335], [0.677212, 0.275647, 2.034919], [2.283288, 3.236147, 2.034919], [1.172307, 1.789391, 4.547172], [4.132807, 1.171109, 3.592503], [1.788193, 4.749891, 4.547172], [4.748693, 4.131609, 3.592503], [5.243788, -0.275647, 6.104756], [3.637712, 2.684853, 6.104756], [0.0, 0.0, 0.0], [2.9605, 2.9605, 0.0], [-0.0, 0.0, 4.069838], [2.9605, 2.9605, 4.069838], [3.02796, -0.286008, 2.034919], [-0.06746, 2.674492, 2.034919], [2.89304, 0.286008, 6.104756], [0.06746, 3.246508, 6.104756]]}}], "superlattice": {"thicknesses_A": {"BaZr₀.₇₅Sn₀.₂₅O₃": 23.0, "LaInO₃": 26.5}, "atoms_held": [1, 3, 6, 8, 11, 14, 17, 20, 23, 26, 29, 31, 34, 36, 39, 42, 45, 48, 51, 53, 56, 59, 63, 66, 70, 73, 76, 79, 82, 85, 89, 92, 95, 98, 102, 105, 108, 111, 115, 118], "structure_before_relaxing_A": {"symbols": ["O", "O", "O", "O", "O", "O", "O", "O", "O", "O", "O", "O", "O", "O", "O", "O", "O", "O", "O", "O", "O", "O", "O", "O", "O", "O", "O", "O", "O", "O", "O", "O", "O", "Zr", "Zr", "Zr", "Zr", "Zr", "Zr", "Zr", "Zr", "Sn", "Sn", "Sn", "Ba", "Ba", "Ba", "Ba", "Ba", "Ba", "Ba", "Ba", "Ba", "Ba", "Ba", "O", "O", "O", "O", "O", "O", "O", "O", "O", "O", "O", "O", "O", "O", "O", "O", "O", "O", "O", "O", "O", "O", "O", "O", "O", "O", "O", "O", "O", "O", "O", "O", "O", "O", "O", "O", "O", "O", "O", "In", "In", "In", "In", "In", "In", "In", "In", "In", "In", "In", "In", "In", "La", "La", "La", "La", "La", "La", "La", "La", "La", "La", "La", "La", "La"], "cell": [[5.921, 0.0, 0.0], [0.0, 5.921, 0.0], [0.000324, 0.0011, 49.4719]], "positions": [[1.478204, 1.483655, 0.000799], [1.478322, 1.484055, 8.370965], [1.47844, 1.484455, 16.741131], [4.437457, 1.47859, 8.369568], [4.437575, 1.47899, 16.739734], [1.483661, 4.44281, 0.000598], [1.483779, 4.44321, 8.370764], [1.483897, 4.44361, 16.74093], [4.442913, 4.437744, 8.369367], [4.443031, 4.438144, 16.739533], [5.920737, 0.000588, 2.097313], [5.920855, 0.000988, 10.467479], [5.920973, 0.001388, 18.837645], [2.960697, 2.960925, 2.109063], [2.960815, 2.961325, 10.479229], [2.960933, 2.961725, 18.849395], [1.489731, 1.488256, 4.184298], [1.489849, 1.488656, 12.554464], [1.489967, 1.489056, 20.92463], [4.432996, 1.489864, 4.185621], [4.433114, 1.490264, 12.555787], [4.433232, 1.490664, 20.925953], [1.488121, 4.431536, 4.184545], [1.488239, 4.431936, 12.554711], [1.488357, 4.432336, 20.924877], [4.431386, 4.433144, 4.185868], [4.431504, 4.433544, 12.556034], [4.431622, 4.433944, 20.9262], [0.000381, 5.920812, 6.272853], [0.000499, 5.921212, 14.643019], [2.960421, 2.960475, 6.261103], [2.960539, 2.960875, 14.631269], [2.960657, 2.961275, 23.001435], [0.0, 0.0, -0.0], [0.000118, 0.0004, 8.370166], [0.000236, 0.0008, 16.740332], [2.960618, 2.9609, 8.370166], [2.960736, 2.9613, 16.740332], [5.9e-05, 0.0002, 4.185083], [0.000177, 0.0006, 12.555249], [0.000295, 0.001, 20.925415], [2.960559, 2.9607, 4.185083], [2.960677, 2.9611, 12.555249], [2.960795, 2.9615, 20.925415], [2.960913, 0.000295, 2.103868], [2.961031, 0.000695, 10.474034], [2.961149, 0.001095, 18.8442], [5.920651, 2.961078, 2.103882], [5.920769, 2.961478, 10.474048], [5.920887, 2.961878, 18.844214], [2.960204, 5.921104, 6.266298], [2.960322, 0.000504, 14.636464], [0.000466, 2.960321, 6.266284], [0.000584, 2.960721, 14.63645], [0.000702, 2.961121, 23.006616], [1.172632, 1.790491, 24.575541], [1.172632, 1.790491, 32.715216], [1.172632, 1.790491, 40.854891], [4.133131, 1.172209, 25.53021], [4.133131, 1.172209, 33.669885], [4.133131, 1.172209, 41.80956], [4.132807, 1.171109, 0.477335], [1.788518, 4.750991, 24.575541], [1.788517, 4.750991, 32.715216], [1.788517, 4.750991, 40.854891], [4.749018, 4.132709, 25.53021], [4.749018, 4.132709, 33.669885], [4.749018, 4.132709, 41.80956], [4.748693, 4.131609, 0.477335], [0.677536, 0.276747, 27.087794], [0.677536, 0.276747, 35.227469], [0.677536, 0.276747, 43.367144], [2.283613, 3.237247, 27.087794], [2.283613, 3.237247, 35.227469], [2.283613, 3.237247, 43.367144], [1.172632, 1.790491, 29.600047], [1.172632, 1.790491, 37.739722], [1.172632, 1.790491, 45.879397], [4.133131, 1.172209, 28.645378], [4.133131, 1.172209, 36.785053], [4.133131, 1.172209, 44.924728], [1.788517, 4.750991, 29.600047], [1.788517, 4.750991, 37.739722], [1.788517, 4.750991, 45.879397], [4.749018, 4.132709, 28.645378], [4.749018, 4.132709, 36.785053], [4.749018, 4.132709, 44.924728], [5.244113, 5.646453, 23.017956], [5.244112, 5.646453, 31.157631], [5.244113, 5.646453, 39.297306], [5.244113, 5.646453, 47.436981], [3.638036, 2.685953, 31.157631], [3.638037, 2.685953, 39.297306], [3.638036, 2.685953, 47.436981], [0.000325, 0.0011, 25.052875], [0.000325, 0.0011, 33.19255], [0.000325, 0.0011, 41.332225], [2.960824, 2.9616, 25.052875], [2.960825, 2.9616, 33.19255], [2.960824, 2.9616, 41.332225], [2.9605, 2.9605, -0.0], [0.000325, 0.0011, 29.122713], [0.000325, 0.0011, 37.262388], [0.000325, 0.0011, 45.402063], [2.960824, 2.9616, 29.122713], [2.960825, 2.9616, 37.262388], [2.960824, 2.9616, 45.402063], [3.028284, 5.636092, 27.087794], [3.028285, 5.636092, 35.227469], [3.028285, 5.636092, 43.367144], [5.853865, 2.675592, 27.087794], [5.853864, 2.675592, 35.227469], [5.853864, 2.675592, 43.367144], [2.893364, 0.287108, 23.017956], [2.893364, 0.287108, 31.157631], [2.893364, 0.287108, 39.297306], [2.893364, 0.287108, 47.436981], [0.067785, 3.247608, 31.157631], [0.067785, 3.247608, 39.297306], [0.067785, 3.247608, 47.436981]]}, "structure_after_relaxing_A": {"symbols": ["O", "O", "O", "O", "O", "O", "O", "O", "O", "O", "O", "O", "O", "O", "O", "O", "O", "O", "O", "O", "O", "O", "O", "O", "O", "O", "O", "O", "O", "O", "O", "O", "O", "Zr", "Zr", "Zr", "Zr", "Zr", "Zr", "Zr", "Zr", "Sn", "Sn", "Sn", "Ba", "Ba", "Ba", "Ba", "Ba", "Ba", "Ba", "Ba", "Ba", "Ba", "Ba", "O", "O", "O", "O", "O", "O", "O", "O", "O", "O", "O", "O", "O", "O", "O", "O", "O", "O", "O", "O", "O", "O", "O", "O", "O", "O", "O", "O", "O", "O", "O", "O", "O", "O", "O", "O", "O", "O", "O", "In", "In", "In", "In", "In", "In", "In", "In", "In", "In", "In", "In", "In", "La", "La", "La", "La", "La", "La", "La", "La", "La", "La", "La", "La", "La"], "cell": [[5.921, 0.0, 0.0], [0.0, 5.921, 0.0], [0.000324, 0.0011, 49.4719]], "positions": [[1.236087, 1.675346, -0.414249], [1.478322, 1.484055, 8.370965], [1.492963, 1.467597, 16.68745], [4.437457, 1.47859, 8.369568], [4.451495, 1.496529, 16.804527], [1.674004, 4.705043, -0.410004], [1.483779, 4.44321, 8.370764], [1.460835, 4.422486, 16.672022], [4.442913, 4.437744, 8.369367], [4.425608, 4.451217, 16.790498], [6.116583, 0.025727, 2.077993], [5.920855, 0.000988, 10.467479], [6.084589, -0.016235, 18.841444], [2.749361, 2.982601, 2.137531], [2.960815, 2.961325, 10.479229], [2.781351, 2.988078, 18.854358], [1.504338, 1.452449, 4.283816], [1.489849, 1.488656, 12.554464], [1.501421, 1.500745, 21.111181], [4.441066, 1.491038, 4.125029], [4.433114, 1.490264, 12.555787], [4.410711, 1.451753, 20.703948], [1.454986, 4.407088, 4.283324], [1.488239, 4.431936, 12.554711], [1.610275, 4.550052, 21.174904], [4.416466, 4.440146, 4.125823], [4.431504, 4.433544, 12.556034], [4.499, 4.396316, 20.722304], [-0.052479, 5.92137, 6.275103], [0.000499, 5.921212, 14.643019], [3.011829, 2.958848, 6.262893], [2.960539, 2.960875, 14.631269], [3.313282, 2.740646, 22.915922], [-0.060367, 0.028249, -0.001055], [0.000118, 0.0004, 8.370166], [0.011763, -0.000363, 16.743807], [2.960618, 2.9609, 8.370166], [2.943834, 2.96466, 16.736473], [0.01406, -0.008924, 4.193998], [0.000177, 0.0006, 12.555249], [-0.024817, 0.018499, 20.933161], [2.943654, 2.951426, 4.185157], [2.960677, 2.9611, 12.555249], [2.994257, 2.993388, 20.914545], [2.953749, -0.035542, 2.146109], [2.961031, 0.000695, 10.474034], [2.957803, 0.003967, 18.843382], [5.915954, 2.932967, 2.151641], [5.920769, 2.961478, 10.474048], [5.915386, 2.959246, 18.811364], [2.965761, 5.917185, 6.271585], [2.960322, 0.000504, 14.636464], [-0.010113, 2.95555, 6.272934], [0.000584, 2.960721, 14.63645], [0.045014, 3.057105, 23.001194], [1.34853, 1.645197, 24.676695], [1.172632, 1.790491, 32.715216], [1.176699, 1.793382, 40.851135], [4.211707, 1.191003, 25.419717], [4.133131, 1.172209, 33.669885], [4.143482, 1.187277, 41.818136], [4.194136, 1.176793, 0.158681], [1.918633, 4.806676, 24.621839], [1.788517, 4.750991, 32.715216], [1.786359, 4.752247, 40.850195], [4.771606, 4.13969, 25.494435], [4.749018, 4.132709, 33.669885], [4.742241, 4.147755, 41.820138], [4.774234, 4.189224, 0.16968], [0.681204, 0.251298, 27.110744], [0.677536, 0.276747, 35.227469], [0.691312, 0.2861, 43.3569], [2.299093, 3.25892, 27.090394], [2.283613, 3.237247, 35.227469], [2.280276, 3.245974, 43.362355], [1.178899, 1.791775, 29.591812], [1.172632, 1.790491, 37.739722], [1.170157, 1.79709, 45.887952], [4.14588, 1.184406, 28.598513], [4.133131, 1.172209, 36.785053], [4.135989, 1.168058, 44.93351], [1.785819, 4.741979, 29.623582], [1.788517, 4.750991, 37.739722], [1.804883, 4.768149, 45.886947], [4.764504, 4.124644, 28.6337], [4.749018, 4.132709, 36.785053], [4.767806, 4.128293, 44.94113], [5.415161, 5.904352, 22.955587], [5.238989, 5.650192, 31.155233], [5.244113, 5.646453, 39.297306], [5.33208, 5.711353, 47.424901], [3.64433, 2.681554, 31.154371], [3.638037, 2.685953, 39.297306], [3.589921, 2.724208, 47.39917], [0.074838, -0.043197, 25.055895], [0.000325, 0.0011, 33.19255], [0.00384, 0.006526, 41.328046], [2.972866, 2.96352, 25.056953], [2.960825, 2.9616, 33.19255], [2.960488, 2.967767, 41.329369], [2.994568, 3.00369, -5.5e-05], [0.00162, -0.005346, 29.124477], [0.000325, 0.0011, 37.262388], [0.025625, 0.001764, 45.382192], [2.973357, 2.972904, 29.118792], [2.960825, 2.9616, 37.262388], [2.946507, 2.969895, 45.387776], [3.041369, 5.662455, 27.027349], [3.028285, 5.636092, 35.227469], [3.040657, 5.644331, 43.370581], [5.878077, 2.660567, 27.087646], [5.853864, 2.675592, 35.227469], [5.848544, 2.680068, 43.368146], [2.968102, 0.267606, 23.050111], [2.888564, 0.287798, 31.154106], [2.893364, 0.287108, 39.297306], [2.92196, 0.300964, 47.452164], [0.076654, 3.248408, 31.149859], [0.067785, 3.247608, 39.297306], [0.034458, 3.22891, 47.447433]]}}, "run_times": ["r²SCAN relaxation of a strained layer in the DFT code, 4 runs (20 atoms): 34 to 176 s each on 16 vCPUs (AMD EPYC, Intel Xeon).", "r²SCAN bands and permittivity of a strained layer in the DFT code, 2 runs (20 atoms): 106 to 169 s each on 16 vCPUs (Intel Xeon).", "r²SCAN, HSE06, dielectric-dependent hybrid and spin–orbit levels of a strained layer in the DFT code, 2 runs (20 atoms): 188 to 288 s each on 16 vCPUs (AMD EPYC, Intel Xeon).", "r²SCAN relaxation of the superlattice (120 atoms): 357 s on 16 vCPUs (Intel Xeon)."]}